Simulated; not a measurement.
{"formula": "Fr2InAmI6", "space_group": "Fm-3m", "property": "altermagnetism and spin splitting", "method": {"name": "r²SCAN+rVV10", "program": "dft", "known_error": "Its classing of a given order agreed with a second analysis for all 137 antiferromagnets in our tests, so it is as sure as the calculated order and structure."}, "notes": ["These values belong to the calculated collinear order, which may well not be the real one, and another order would have others.", "The values leave out spin–orbit coupling.", "The remaining notes are on the crystal's structure and ground state.", "Nearly all the compounds of Am and Fr from which the hull is built are copies of like elements' compounds, so a missing competing phase is likelier than usual.", "A partly filled 5f shell has several states in r²SCAN, and a calculation can end in one that is up to 0.1 eV per atom above the lowest, with another gap and another ranking of the magnetic orders. In our tests, r²SCAN's volumes for metals with moments on americium ran from 4 to 15% too large. In our tests against measurement, r²SCAN bound trivalent americium too weakly, by about 0.8 eV for each Am atom, and tetravalent by 0.4. So it can make americium divalent where it really isn't.", "The moments on americium are the spins alone, without the orbital moment. In trivalent americium, the usual kind, the orbital moment cancels the spin, so americium may really have no moment.", "DFT can miss strong correlation in the 5f bands of americium, so the real states at the Fermi level may be quite different.", "Without a U, r²SCAN+rVV10 can turn an insulating oxide or halide with moments into a metal.", "r²SCAN+rVV10 can give a metal moments that are too large, or that the real one lacks, and can choose the wrong order."], "caution": "The crystal's structure or ground state is in some doubt; see the notes after the results.", "structure": {"cell": {"a": 12.452}, "sites": [["Fr", "8c", 0.25, 0.25, 0.25], ["In", "4a", 0, 0, 0], ["Am", "4b", 0.5, 0.5, 0.5], ["I", "24e", 0.2508, 0, 0]], "relaxed_in": "r²SCAN+rVV10", "starting_structure": "a guess, made by putting other elements into another crystal's structure, with its cell estimated from like compounds, by learned potentials and a fit to DFT's volumes"}, "values": {"is_altermagnet": false, "largest_spin_moment_within_a_sphere_μB": 6.38}, "ground_state": {"method": "r²SCAN+rVV10", "program": "dft", "energy_above_hull_meV_per_atom": 39, "magnetic_order": "antiferromagnetic", "kind_of_order_is_decided_in_this_method": false}, "notes_on_the_results": {"notes": ["In the calculated order, spins are opposed in 2/3 of the Am–Am pairs at 8.81 Å and in none at 12.45 Å. The real crystal's pattern can be another.", "It isn't an altermagnet, since a translation takes one spin's atoms to the other's, which makes the two spins' bands the same at every k-point. None of the orders that were searched is one.", "The remaining notes are on the crystal's structure and ground state.", "The magnetic order is undecided, since the orders that were compared may have ended in different structures or states.", "In its magnetic order, a distortion strains the crystal by up to 0.2%, which is averaged out in the structure that is given.", "Spin–orbit coupling takes the ground state's density of states at the Fermi level from 0.42 to 0.54 per eV per atom."]}}